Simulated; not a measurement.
{"formula": "Ta4Ga2C", "space_group": "Pbam", "property": "optical response and colour of a metal", "method": {"name": "r²SCAN", "program": "dft", "known_error": "In our tests on 21 metals, its reflectance near 633 nm missed the measured one by 4 percentage points in the median, but by 19 to 28 in copper, TiN and AuAl₂, and in an earlier test by 38 in VN."}, "notes": ["The spectrum is that of independent particles, without local fields or spin–orbit coupling. The free electrons' damping isn't calculated, but taken as 0.1 eV. The transitions between bands are smeared by 0.1 eV, and their lifetimes, which would smooth peaks and dips, are left out.", "A reflectance is a flat surface's at normal incidence, and the colour is that of its mirror reflection in daylight. They and ε are means over polarisations. The film is free-standing and has that mean ε, and the sunlight is AM1.5G. The sphere is far smaller than the wavelength, and a value for a range is a mean over photon energy.", "The lowest plasmon is taken as the first energy at which ε₁ rises through zero with an ε₂ under 2, or under 5 if that zero is sharp. The strongest peak of energy loss can lie far higher. Over 8 eV ε₁ often grazes zero, so the plasmon can be many eV wide, and another zero could have counted. Its energy hasn't been tested against measurement."], "values": {"unscreened_plasma_energy_of_free_electrons_eV": 3.53, "least_unscreened_plasma_energy_over_polarisations_eV": 2.08, "polarisation_of_plasmon_and_onset": "along c", "lowest_plasmon_eV": 20.06, "interband_onset_eV": null, "reflectance_percent": {"450 nm": 48, "550 nm": 49, "633 nm": 50, "650 nm": 50}, "permittivity_at_633_nm": {"ε1": 8.0, "ε2": 21}, "interband_ε2": {"0.5 eV": 40, "0.75 eV": 33, "1 eV": 22, "1.25 eV": 20, "1.5 eV": 21, "2 eV": 20, "3 eV": 17, "5 eV": 11}, "colour_CIELAB": {"L*": 76, "a*": 1, "b*": 1, "C*": 1}, "sunlight_absorbed_by_an_opaque_piece_percent": 47, "daylight_through_a_10_nm_film_percent": 23, "width_of_hyperbolic_range_eV": 0.0, "absorption_of_a_small_sphere_in_water_um2_per_um3": {"400 to 700 nm": 12, "700 to 1350 nm": 5.1}, "mean_interband_ε2_from_800_to_2500_nm": 26}, "structure": {"cell": {"a": 7.219, "b": 9.908, "c": 3.076}, "sites": [["Ta", "4g", 0.18, 0.0786, 0], ["Ta", "4h", 0.139, 0.8031, 0.5], ["Ga", "4g", 0.0616, 0.3715, 0], ["C", "2b", 0, 0, 0.5]], "relaxed_in": "r²SCAN", "starting_structure": "a calculated one from the Alexandria database"}, "ground_state": {"method": "r²SCAN", "program": "dft", "energy_above_hull_meV_per_atom": 120, "magnetic_order": "none"}, "notes_on_the_results": {"notes": ["The free electrons' plasma energy is 3.53 eV (2.1 along a, 2.3 along b and 5.3 along c). The plasmon is given for light polarised along c, where the crystal conducts best. That polarisation's ε₁ first rises through zero at 1.53 eV, but with an ε₂ of 18 that is too damped to count as a plasmon. The lowest zero that is sharp, or has little loss, is the plasmon at 20.06 eV.", "For light polarised along c, the ε₂ of the transitions between bands is already over 1 at 0.3 eV, the lowest energy that is looked at, so no onset is given. A clear window, in which it stays under 1 just above the plasmon, is looked for only where the plasmon lies under 5 eV.", "At 633 nm, depending on the polarisation, it reflects 50% along a, 51% along b and 49% along c, a contrast of 2 points.", "The absorption of a small sphere of it in water has no strong, clear peak between 0.5 and 5 eV, but rises to 42 μm² per μm³ by 5 eV. The sphere's plasmon needs ε₁ near −3.5 and a small ε₂.", "From 5.72 eV to 7.14 eV, ε₁ is negative for one polarisation and positive for another, and that is the widest of several such stretches. But to count as hyperbolic it has to be larger in size than ε₂ in both, and no such range is 0.05 eV wide. Within that stretch it comes nearest at 5.96 eV, where ε is 2.5 + 9.0i along a, 1.0 + 11i along b and −1.6 + 11i along c."]}, "run_times": {"this_property": ["r²SCAN single point with independent-particle optics (14 atoms, 280 k-points, 140-point k-mesh for the optics, 191 bands, k·p interpolation between the k-points): 2.1 min on 4 vCPUs (AMD EPYC)."]}}